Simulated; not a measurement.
{"formula": "Sr2Ir4GeAs3", "space_group": "P-4m2", "property": "Mössbauer parameters", "of": {"nucleus": "193Ir"}, "method": {"name": "r²SCAN", "program": "dft", "known_error": "These runs use's own PAW data, which differ from the ground state's."}, "notes": ["Spin–orbit coupling is left out, which can move the gradients at and beside Ir. In our tests it moved some heavy elements' by next to nothing, and Bi's in Bi₂Se₃ by over half.", "The line was fitted to shifts from −2.26 to +0.26 mm/s, so one outside that range may be further off."], "values": {"sites": {"Ir1": {"isomer_shift_mm_per_s": -1.19, "quadrupole_splitting_mm_per_s": -0.83, "Vzz_1e21_V_per_m2": -5.37, "asymmetry": 0, "Vzz_axis": "along c"}, "Ir2": {"isomer_shift_mm_per_s": -1.17, "quadrupole_splitting_mm_per_s": -0.42, "Vzz_1e21_V_per_m2": -2.71, "asymmetry": 0, "Vzz_axis": "along c"}, "Ir3": {"isomer_shift_mm_per_s": 0.38, "quadrupole_splitting_mm_per_s": 1.85, "Vzz_1e21_V_per_m2": 12.0, "asymmetry": 0.09, "Vzz_axis": "at right angles to c"}}, "mean_isomer_shift_mm_per_s": -0.4}, "structure": {"cell": {"a": 4.273, "c": 10.215}, "sites": [["Sr", "2g", 0, 0.5, 0.2554], ["Ir", "1a", 0, 0, 0], ["Ir", "1b", 0.5, 0.5, 0], ["Ir", "2g", 0, 0.5, 0.6227], ["Ge", "1c", 0.5, 0.5, 0.5], ["As", "1d", 0, 0, 0.5], ["As", "2g", 0, 0.5, 0.8649]], "relaxed_in": "r²SCAN", "starting_structure": "a calculated one from the Alexandria database"}, "ground_state": {"method": "r²SCAN", "program": "dft", "energy_above_hull_meV_per_atom": 69, "magnetic_order": "none"}, "notes_on_the_results": {"notes": ["The parameters are for atoms at rest. Velocities are for the γ ray of 73 keV. The splitting has the sign of eQVzz, for the ground level's tabulated quadrupole moment Q of +751 mb (Stone, IAEA, INDC(NDS)-0833, 2021). A site's number counts its element's sites in the structure's order.", "By Löwdin's projections in the DFT code, Ir1's d orbitals hold 8.10 electrons, and dxy + dx²−y² − (dxz + dyz)/2 − dz² is −0.25, with z along the axis of Vzz; Ir2's d orbitals hold 8.10 electrons, and dxy + dx²−y² − (dxz + dyz)/2 − dz² is −0.20, with z along the axis of Vzz; Ir3's d orbitals hold 8.14 electrons, and dxy + dx²−y² − (dxz + dyz)/2 − dz² is +0.06, with z along the axis of Vzz. These counts move charge from anions to cations, so they compare only between sites with like neighbours, and to about 0.03 electron. A positive imbalance makes Vzz more positive, but uneven p orbitals, which aren't counted, often outweigh it.", "The isomer shift is against Ir metal, from the density at the nucleus by a straight line that is fitted to the measured shifts of 7 sites. So few sites make the known error itself unsure, and five of them are complex ions, which we calculated in salts of our own choice."]}, "run_times": {"this_property": ["r²SCAN single point with electric field gradients (10 atoms, 2,250 k-points): 54 s on 4 vCPUs (Intel Xeon).", "r²SCAN single point with electric field gradients on a coarser k-mesh as a check (10 atoms, 968 k-points): 54 s on 4 vCPUs (Intel Xeon).", "r²SCAN single point (10 atoms, 486 k-points): 44 s on 4 vCPUs (AMD EPYC).", "Together these used 10 vCPU-minutes."]}}